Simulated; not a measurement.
{"formula": "Bi4Ge3O12", "space_group": "I-43d", "property": "relaxed structure and ground state", "method": {"name": "PBE+D3", "program": "dft", "in_general": "The crystal is relaxed with density functional theory in a plane-wave PAW code, using PBE+D3, with spin. That is PBE, a GGA functional, with the D3(BJ) correction for dispersion forces. DFT starts from a learned potential's guess (PET-MAD or PET-OMat) where that lies near the starting structure, and from the starting structure too where the guess goes far. A few collinear magnetic orders are tried wherever a moment survives, and the relaxation keeps the starting symmetry unless such an order lowers it. All this is at 0 K, for perfectly ordered crystals, without zero-point energy, spin–orbit coupling or a Hubbard U.", "caveats": ["Spin–orbit coupling, which is left out, may narrow this gap. In our tests on 266 insulators with bismuth, pooled over methods from PBE and r²SCAN to hybrids and G₀W₀, it took 0.45 eV off the gap in the median, and up to 1.7."]}, "values": {"volume_Å3_per_atom": 15.48, "density_g_per_cm3": 7.03, "formation_energy_eV_per_atom": -1.516, "band_gap_eV": 3.58, "least_direct_gap_eV": 3.62, "magnetic_order": "none"}, "structure": {"cell": {"a": 10.558}, "sites": [["Bi", "16c", 0.0849, 0.0849, 0.0849], ["Ge", "12a", 0.375, 0, 0.25], ["O", "48e", 0.0401, 0.1254, 0.6775]], "relaxed_in": "PBE+D3", "starting_structure": "a measured one from the Crystallography Open Database", "before_relaxation": {"space_group": "I-43d", "cell": {"a": 10.524}, "sites": [["Bi", "16c", 0.0875, 0.0875, 0.0875], ["Ge", "12a", 0.375, 0, 0.25], ["O", "48e", 0.0377, 0.1233, 0.6805]]}}, "measured": ["Measured at an unlisted temperature: a = 10.524 Å (Kristallografiya 35, 361, 1990; COD 1536787). The relaxed volume is 1.0% larger. In the measured cell, the relaxed fractional coordinates put every atom within 0.05 Å of its measured place."], "notes_on_the_results": {"notes": ["Relaxed Bi₄Ge₃O₁₂: space group I-43d, 38 atoms in the primitive cell, 15.48 Å³ per atom, 7.03 g/cm³", "Neighbours: Bi has 6 O (3 at 2.21 and 3 at 2.58 Å). Ge has 4 O at 1.77 Å [GeO₄ tetrahedron, angles 105 to 119°]. O has 1 Ge at 1.77 Å and 2 Bi at 2.21 and 2.58 Å. The shortest Bi–Ge distance is 3.64 Å and Bi–Bi 3.92 Å.", "Formation energy: −1.516 eV per atom, from rhombohedral Bi (space group R-3m), Ge (space group Fd-3m) and O₂ molecules.", "Magnetism: no moments survive from a start with parallel spins.", "Band gap (PBE+D3): 3.58 eV, indirect, from H to a point near k = (0.73, 0.07, 0). At their nearest, the two edges' k-points lie 0.16 Å⁻¹ apart. The least direct gap is 3.62 eV, at a point near k = (0.8, 0, 0). Spin–orbit coupling, which is left out, may narrow this gap. In our tests on 266 insulators with bismuth, pooled over methods from PBE and r²SCAN to hybrids and G₀W₀, it took 0.45 eV off the gap in the median, and up to 1.7. Here k is in the reciprocal axes of the conventional cell."]}, "run_times": {"this_calculation": ["The learned potential PET-MAD, first guess at the structure, which DFT may not use (38 atoms): 11 s on 4 vCPUs (AMD EPYC).", "PBE+D3 single point, 2 runs (38 atoms): 16 s (4×4×4 k-mesh) and 33 s (3×3×3 k-mesh, spin-polarised) on 4 vCPUs (AMD EPYC).", "PBE+D3 relaxation (38 atoms, 3×3×3 k-mesh, 7 steps): 73 s on 4 vCPUs (AMD EPYC).", "PBE+D3 single point with band energies (38 atoms, 3×3×3 k-mesh, bands at 23 k-points): 22 s on 16 vCPUs (AMD EPYC).", "PBE+D3 single point with band energies (38 atoms, 3×3×3 k-mesh, bands at 11 k-points): 38 s on 4 vCPUs (AMD EPYC).", "s-dftd3, D3 dispersion energies at several volumes (38 atoms): 1 s on 4 vCPUs (AMD EPYC).", "Together these used 17 vCPU-minutes."]}}